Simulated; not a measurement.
{"formula": "C16H22N2O4S", "space_group": "P1", "property": "Bader charges", "method": {"name": "r²SCAN+rVV10, with Bader's analysis of the density", "program": "our DFT code", "known_error": "In our tests on over 100 crystals, our DFT code's and VASP's mean charges of an element differed by 0.01 e in the median, and by about 0.3 e at most, in perchlorates, where our DFT code's match a calculation with all the electrons."}, "notes": ["Sites are numbered by element in the order of the structure's list, and are given only where an element's atoms differ by 0.05 e or more.", "A Bader charge is not an oxidation state: in a salt it's usually smaller, and in an alloy it also counts how the atoms share the space.", "Our own script averages the atoms' charges, and gives any maximum of the density on a bond between two like atoms of a non-metal or metalloid to those atoms."], "caution": "The crystal's structure or ground state is in some doubt; see the notes after the results.", "values": {"mean_charges_e": {"C": 0.35, "H": 0.07, "O": -1.2, "N": -1.28, "S": 0.29}, "charges_of_unlike_sites_e": {"C1": 0.49, "C2": 2.15, "C3": -0.28, "C4": 0.42, "C5": 0.53, "C6": 0.45, "C7": 1.57, "C8": -0.04, "C9": -0.03, "C10": -0.02, "C11": -0.02, "C12": -0.02, "C13": -0.01, "C14": 0.45, "C15": -0.04, "C16": -0.01, "H1": 0.01, "H2": 0.05, "H3": 0.13, "H4": 0.07, "H5": 0.07, "H6": 0.05, "H7": 0.5, "H8": 0.01, "H9": 0.06, "H10": 0.04, "H11": 0.03, "H12": 0.02, "H13": 0.05, "H14": 0.08, "H15": 0.04, "H16": 0.03, "H17": 0.05, "H18": 0.07, "H19": 0.0, "H20": 0.01, "H21": 0.06, "H22": 0.06, "O1": -1.15, "O2": -1.15, "O3": -1.24, "O4": -1.28}, "mean_basin_volumes_Å3": {"C": 8.8, "H": 6.4, "O": 16.3, "N": 14.9, "S": 25.2}}, "structure": {"cell": {"a": 5.12, "b": 5.746, "c": 15.14, "alpha": 82.33, "beta": 82.45, "gamma": 68.43}, "sites": [["C", "1a", 0, 0, 0], ["C", "1a", 0.0029, 0.9137, 0.3421], ["C", "1a", 0.0975, 0.1901, 0.0068], ["C", "1a", 0.1441, 0.3622, 0.7134], ["C", "1a", 0.1696, 0.8704, 0.132], ["C", "1a", 0.2742, 0.6978, 0.2139], ["C", "1a", 0.3573, 0.5957, 0.7748], ["C", "1a", 0.4785, 0.6199, 0.8532], ["C", "1a", 0.58, 0.5291, 0.193], ["C", "1a", 0.5684, 0.3395, 0.4378], ["C", "1a", 0.6071, 0.7881, 0.8518], ["C", "1a", 0.6869, 0.9053, 0.5227], ["C", "1a", 0.7299, 0.8165, 0.9268], ["C", "1a", 0.7929, 0.1126, 0.4806], ["C", "1a", 0.865, 0.9802, 0.9254], ["C", "1a", 0.9263, 0.1916, 0.5496], ["H", "1a", 0.0306, 0.3197, 0.5176], ["H", "1a", 0.0796, 0.0282, 0.583], ["H", "1a", 0.0892, 0.3479, 0.9583], ["H", "1a", 0.1149, 0.183, 0.73], ["H", "1a", 0.1405, 0.5842, 0.2297], ["H", "1a", 0.2879, 0.354, 0.6531], ["H", "1a", 0.4239, 0.8526, 0.3091], ["H", "1a", 0.4158, 0.4395, 0.49], ["H", "1a", 0.4632, 0.4976, 0.9133], ["H", "1a", 0.4567, 0.2853, 0.3924], ["H", "1a", 0.5517, 0.9641, 0.5836], ["H", "1a", 0.5971, 0.4322, 0.1342], ["H", "1a", 0.5677, 0.8577, 0.4781], ["H", "1a", 0.6196, 0.9063, 0.7901], ["H", "1a", 0.6524, 0.388, 0.2489], ["H", "1a", 0.6649, 0.4695, 0.4017], ["H", "1a", 0.7157, 0.6405, 0.1787], ["H", "1a", 0.7154, 0.6992, 0.9884], ["H", "1a", 0.7623, 0.2892, 0.5996], ["H", "1a", 0.8655, 0.7382, 0.5419], ["H", "1a", 0.8732, 0.1064, 0.8658], ["H", "1a", 0.9446, 0.5154, 0.7025], ["O", "1a", 0.0337, 1.0137, 0.4133], ["O", "1a", 0.2647, 0.4004, 0.7883], ["O", "1a", 0.3395, 0.7288, 0.7044], ["O", "1a", 0.7852, 0.8939, 0.3246], ["N", "1a", 0.0445, 0.8197, 0.072], ["N", "1a", 0.2497, 0.8349, 0.29], ["S", "1a", 0.2408, 0.1473, 0.1056]], "relaxed_in": "r²SCAN+rVV10", "starting_structure": "a measured one from the Crystallography Open Database"}, "ground_state": {"method": "r²SCAN+rVV10", "program": "our DFT code", "energy_above_hull_meV_per_atom": 174, "magnetic_order": "none"}, "notes_on_the_results": {"notes": ["The basins leave out 2% of the cell, where the density is under 0.001 electrons per bohr³.", "The remaining notes are on the crystal's structure and ground state.", "Its volume ends 7% smaller than in the measured structure from which it began. The calculation leaves out thermal and zero-point expansion.", "In our tests on crystals of molecules, so narrow a gap in r²SCAN+rVV10 was typically 25 to 40% narrower than HSE06's, which may itself be too narrow."]}, "run_times": {"this_property": ["Our DFT code, r²SCAN+rVV10 single point with Bader charges (45 atoms, 112 k-points): 40 s on 16 vCPUs (AMD EPYC)."]}}